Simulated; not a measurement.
{"formula": "Hf2IrZn", "space_group": "P2_1/m", "property": "electric field gradients and quadrupole couplings", "method": {"name": "r²SCAN", "program": "dft", "known_error": "These runs use's own PAW data, which differ from the ground state's."}, "notes": ["The gradients are for atoms at rest. Vzz is the tensor's principal value of largest size. A coupling is the size of eQVzz/h, for the isotope's tabulated quadrupole moment Q (Stone, IAEA, INDC(NDS)-0833, 2021). A site's number counts its element's sites in the structure's order.", "Spin–orbit coupling is left out, which can move the gradients at and beside Hf and Ir. In our tests it moved some heavy elements' by next to nothing, and Bi's in Bi₂Se₃ by over half."], "caution": "Some of these results are doubtful; see the notes after them.", "values": {"sites": {"Hf1": {"Vzz_1e21_V_per_m2": -10.6, "asymmetry": 0.34, "isotope": "177Hf", "quadrupole_coupling_size_MHz": 864, "highest_NQR_line_MHz": 183}, "Hf2": {"Vzz_1e21_V_per_m2": -3.59, "asymmetry": 0.1, "isotope": "177Hf", "quadrupole_coupling_size_MHz": 292, "highest_NQR_line_MHz": 62.5}, "Ir": {"Vzz_1e21_V_per_m2": 32.3, "asymmetry": 0.29, "Vzz_axis": "at 27° to its shortest bond (to Hf)", "isotope": "191Ir", "quadrupole_coupling_size_MHz": 637, "highest_NQR_line_MHz": 323}, "Zn": {"Vzz_1e21_V_per_m2": 7.53, "asymmetry": 0.15, "isotope": "67Zn", "quadrupole_coupling_size_MHz": 22.2, "highest_NQR_line_MHz": 6.63}}}, "structure": {"cell": {"a": 5.543, "b": 4.335, "c": 6.661, "beta": 114.58}, "sites": [["Hf", "2e", 0.1927, 0.25, 0.4186], ["Hf", "2e", 0.2374, 0.25, 0.9076], ["Ir", "2e", 0.6534, 0.25, 0.2977], ["Zn", "2e", 0.6854, 0.25, 0.7965]], "relaxed_in": "r²SCAN", "starting_structure": "a guess, made by putting other elements into another crystal's structure, and relaxing or resizing it with learned potentials"}, "ground_state": {"method": "r²SCAN", "program": "dft", "energy_above_hull_meV_per_atom": 0, "magnetic_order": "none"}, "notes_on_the_results": {"notes": ["By Löwdin's projections in the DFT code, Ir's d orbitals hold 7.99 electrons, and dxy + dx²−y² − (dxz + dyz)/2 − dz² is −0.03, with z along the axis of Vzz. These counts move charge from anions to cations, so they compare only between sites with like neighbours, and to about 0.03 electron. A positive imbalance makes Vzz more positive, but uneven p orbitals, which aren't counted, often outweigh it.", "The gradient at Ir is less sure than the known error says.", "At Hf1, Hf2 and Zn, a coarser mesh of k-points may change the gradient by up to a quarter, or by 0.04 × 10²¹ V/m² where it is small."]}, "run_times": {"this_property": ["r²SCAN single point with electric field gradients (8 atoms, 2,816 k-points): 28 s on 16 vCPUs (AMD EPYC).", "r²SCAN single point with electric field gradients on a coarser k-mesh as a check (8 atoms, 1,320 k-points): 69 s on 4 vCPUs (Intel Xeon).", "r²SCAN single point (8 atoms, 576 k-points): 22 s on 16 vCPUs (AMD EPYC).", "Together these used 18 vCPU-minutes."]}}